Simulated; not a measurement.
{"material": "amorphous Ta₀.₉Er₀.₁O₂.₄ on GaN", "family": "amorphous insulators on GaN and silicon carbide", "design": {"channel": "GaN", "host": "Ta", "guest": "Er", "share": 0.1, "nitrogen": 0}, "what": "band alignment of amorphous Ta₀.₉Er₀.₁O₂.₄ on GaN(0001)", "method": "The line-up is the mean of 10 stacks in r²SCAN, and the insulator's edges are the median of 6 vibrating cells in dielectric-dependent PBE0. All were quenched with the learned potential PET-MAD. The channel's edges are HSE06's, with spin–orbit coupling. The code is our DFT code, but for the channel's lattice and spin–orbit shift and the permittivity, which are VASP's. The interfaces are abrupt, with no interlayer. A stack has a gap if r²SCAN gives it over 0.3 eV at its one k-point. The others are averaged in, and the barriers are unsound if they are the majority. The optical permittivity is from r²SCAN in VASP.", "check_against_measurements": {"summary": "Barriers for holes were compared with 18 photoemission values from three groups, mostly of simple oxides on GaN. A change of insulator within one group's values was 0.63 eV off, against 1.03 eV for predicting no change, but among the metal oxides alone it was hardly better than predicting no change. Barriers for electrons failed the same check (1.6 eV off, no better than no change), and oxynitrides, the interface's own dipole and the other properties are unchecked.", "properties": {"barrier for holes": {"bar": "missed, with an error in a change of 0.63 eV, where 0.5 was allowed and predicting no change gives 1.03", "least_change_taken_as_resolved": "0.65 eV"}}, "failed": {"barrier for electrons": "an error in a change of 1.63 eV, against a bar of 0.50 and 1.60 for predicting no change"}}, "known_limit": "Against 12 measured cases on GaN and SiC, ten of this method's conduction edges were within about 0.8 eV, as often high as low. MgO's was about 3 eV too low, and that of an oxide of Al and Ti 1.5 eV too high. So a change in the barrier for electrons between insulators was no better than predicting none. Where our DFT code holds a lanthanide's 4f shell in the core, it uses pslibrary's PAW files with an added f projector. That projector was set by agreement with VASP, so a repeat in VASP isn't wholly independent.", "caveats": ["The learned potential treated Er as Y. DFT has Er with its 4f shell in the core, so the edges leave out any 4f levels.", "By our own rule, a cell is partly crystallised if its cations' strongest Bragg peak is over half a perfect crystal's. Glassy ones have 0.15 to 0.4 of it, and some lie between.", "The hybrid's gaps of these glasses can miss those of real films by about 2 eV either way. Silica's is 9.9 eV against a measured 8.9 (Afanas'ev and Stesmans, 2000), and MgO's barriers on GaN are 2.3 eV for holes and 0.1 for electrons, against a measured 1.2 and 2.8 (Supardan and colleagues, 2019)."], "against_photoemission": "This very pair wasn't compared. In the check's Ta₂O₅ on GaN, the insulator's conduction edge over the channel's valence edge is 0.78 eV above one group's measured value, and the barrier for holes is 0.44 eV above one group's measured value. This design may miss by another amount.", "percent_of_stacks_with_a_gap": 100.0, "channel_gap_ev": 3.154, "values": {"electron_barrier_ev": 1.408, "hole_barrier_ev": 1.06, "insulator_gap_ev": 5.622, "density_g_cm3": 7.21, "optical_permittivity": 3.895}, "standard_errors_of_sampling": {"electron_barrier_ev": 0.11, "hole_barrier_ev": 0.103, "insulator_gap_ev": 0.133, "density_g_cm3": 0.14, "optical_permittivity": 0.089}, "partly_crystallised_but_counted_with_the_rest": {"stacks": "0 of 10", "cells_of_the_glass": "0 of 6"}, "definitions": "The barrier for holes is the channel's valence edge less the insulator's, and that for electrons is the insulator's conduction edge less the channel's. By our own rule, the glass's valence edge passes over one filled level for every 20 anions, which in oxides usually puts it 0.2 to 0.7 eV under the highest, and with nitrogen can put it further. Its conduction edge passes over up to as many empty levels that are spread over fewer than ten atoms.", "run_times": ["r²SCAN and HSE06 on the channel's crystal in our DFT code (4 atoms): 11 s on 16 vCPUs (Intel Xeon).", "melt, quench and vibrations of the glass with PET-MAD, 6 runs (102 atoms): 1,418 to 2,012 s each on 4 vCPUs (AMD EPYC).", "r²SCAN relaxation of the glass in our DFT code, 6 runs (102 atoms): 245 to 783 s each on 16 vCPUs (AMD EPYC, Intel Xeon).", "levels of the glass in our DFT code, once with HSE06 and twice with dielectric-dependent PBE0, 6 runs (102 atoms): 231 to 767 s each on 16 vCPUs (AMD EPYC, Intel Xeon).", "melt and quench of the insulator on the channel with PET-MAD, 10 runs (279 atoms): 890 to 1,611 s each on 16 vCPUs (AMD EPYC, Intel Xeon).", "r²SCAN relaxation of the stack in our DFT code, 10 runs (369 atoms): 392 to 779 s each on 16 vCPUs (AMD EPYC, Intel Xeon)."]}